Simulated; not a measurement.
{"film": "amorphous Ga–Zn oxide (Ga:Zn = 1:5)", "defect": "an added H₂ molecule", "series": "H₂ molecules in amorphous Ga–Zn oxide (Ga:Zn = 1:5), from site to site", "method": "Plane-wave PAW DFT in our DFT code, at the one k-point (¼, ¼, ¼) and at the film's own fixed lattice. r²SCAN found the structures, with the middle of a smooth cutoff at 330 eV in the searches and then at 540 eV. HSE06, DD-PBE0 and HISS are single points at those structures, at 510 eV. DD-PBE0 has 1/ε∞ = 0.288 of exact exchange, by the film's calculated ε∞, and HISS is a double range-separated hybrid. An even number of electrons was relaxed without spin, and then tested for a lower magnetic state in r²SCAN, but in the hybrids only at saddles with a narrow gap. \"HSE06, relaxed\" is no single point, but has each structure converged again in HSE06. At each charge DFT relaxed starting structures about the site, and for a full shell that stayed there a learned potential proposed more. The lowest form at the site was taken, which needn't be the lowest in the cell. Where hops were searched, it then settled, step by step, into any lower minimum that it reaches with its electrons kept, either over less than 0.2 eV or, if that minimum is no hop away, by a way no higher than its lowest hop. Values are for the settled form unless they say otherwise. Only intact H₂ was searched, and a split pair may lie lower. Its turning is treated as a harmonic vibration, which is crude in a wide void. A formation energy has the Fermi level at the conduction edge, counts O from ½O₂ and H from ½H₂ at rest, and has Kumagai and Oba's correction for a charge's images. A level (q/q′) is the Fermi level at which those charges tie. Levels are counted from the same method's conduction edge in the perfect cell, with its atoms at rest, so a negative one is in the gap and a positive one in the band. That edge is at Γ, from a 2×2×2 mesh. Electrons that spread over more than a quarter of the atoms are the band's, and give no value. Atoms' shares and charges, lengths and harmonic wavenumbers are r²SCAN's. A free energy adds the ideal gas and three modes for each atom that comes or goes, and no other change in the film's vibrations or edges. To see whether the glass itself had relaxed, each full shell's form was undone, with any missing O put back in the best of up to 25 holes. A form one hop away wasn't, and may include such a gain. It's the end of one of the lowest few hops, and others may end lower. In, Ga and Zn count as bonded to O within 2.65, 2.35 and 2.5 Å, and to H within 2.45, 2.2 and 2.25. A bond to O is broken or made if it passes that by 0.15 Å on both sides. Coordinates are in Å from the O, the vacant site, the H or the middle of two H.", "film's_making": "The film is modelled by 7 cubic, periodic and stoichiometric cells of 150 atoms, with no surface and no hydrogen of their own. A learned potential cooled each from a melt, at 30 K/ps from 1,900 to 700 K, at no pressure. Most compositions were cooled more slowly, but those like this one then tend to crystallise. 1 more of this film's cells was dropped for beginning to crystallise. r²SCAN relaxed the cells to zero pressure, though a cube keeps a shear stress of about 1 GPa, and aged them: it put a vacancy (neutral, and +2) or a proton at each O, or a hydride beside each metal atom, relaxed, undid that and relaxed again, and kept any form that was over 0.04 eV lower with no O–O or metal–metal bond. A wider search can still find lower ones. A sputtered or ALD film isn't made so, and its structure may differ.", "known_errors": "At 34 sites r²SCAN's search was repeated with twice the effort and another seed. Of their 60 forms, 49 kept their energy within 0.05 eV. Seven came out lower, by up to 0.4 eV (about 30% of r²SCAN's gap), and four higher, by up to 0.75. Forms in five compositions were relaxed again in cells eight times as large, in r²SCAN at the lower cutoff and with no new search. Some bare vacancies then gave their electrons to the band, and fell by 0.4 to 1.5 eV (30% of r²SCAN's gap or more), so the small cell can hold forms that a film wouldn't. They were all three neutral ones whose filled level lay within 0.3 eV of the conduction edge, three of 13 from there to 0.7, and seven of nine at +1 within 0.6, but none of 13 deeper forms. With electrons kept at the defect, 39 levels moved by 0.05 eV (root mean square; 4% of that gap), and 81 formation energies by 0.06, but 20 others, in which more than five atoms move over 0.5 Å, by 0.18 (15%). At the same structures, 16 r²SCAN levels differed in VASP by 0.04 eV, and 40 formation energies by 0.07 (root mean squares; 3 and 5% of the gap). From each method's conduction edge, 29 levels lay on average 0.57 eV higher in r²SCAN than in the RPA with G₀W₀'s edge, and 0.40 higher in HSE06 (19 and 14% of G₀W₀'s gap). DD-PBE0's and HISS's differed from the RPA's by 2 and 5% of it (root mean squares), though their gaps are 17% wider.", "lab_check": "We found no measured energy of H₂ in such a film, so that is unchecked. In crystalline ZnO, r²SCAN's harmonic H–H stretch was 1.4% under the one that measured lines imply.", "cell": {"atoms": "Ga12 Zn60 O78", "side_Å": 12.43, "film's_density_g/cm³": 5.27}, "site": "cell 1, site 116, an O that was chosen beside its cell's widest void", "cell's_gap_eV": {"r²SCAN": 1.38, "HSE06": 2.58, "DD-PBE0": 3.65, "HISS": 3.5, "HSE06, relaxed": 2.58}, "charges": [{"charge": "0", "starting_structures": "33, of which 4 went to another place or bonding", "hydrogen_is": "H₂", "hydrogen": [{"nearest_O_Å": 2.651, "other_H_Å": 0.748, "Bader_charge_e": -0.04}, {"nearest_O_Å": 2.497, "other_H_Å": 0.748, "Bader_charge_e": 0.02}], "from_the_chosen_site_Å": 2.78, "film's_change": {"furthest_move": "Zn by 0.02 Å"}, "atoms_within_3.5_Å_xyz": "H 0.29 0.23 -0.06; H -0.29 -0.23 0.06; O -2.54 -0.94 -0.74; Zn 2.46 -0.35 -1.37; Zn -2.41 1.02 -1.12; O 2.82 0.98 0.20; O -1.48 2.63 -0.06; O -1.09 -1.04 2.62; O 1.72 1.14 -2.26; O 0.70 1.68 2.47; Zn 2.28 0.57 1.99; O -0.15 -3.00 0.71; Ga 0.33 -2.17 2.32; Zn -1.51 -1.41 -2.48; Zn 0.12 3.07 1.27; O 1.94 -1.31 2.40; Zn 0.97 -3.08 -0.94; O 0.25 -2.21 -2.52; O -1.71 0.53 -2.85; Zn 0.00 1.36 -3.12; Zn -2.15 -2.66 0.24; Zn -0.70 0.72 3.34", "H's_wavenumbers_cm⁻¹": [4295, 400, 347, 285, 270, 235], "formation_energy_eV": {"r²SCAN": -0.03, "HSE06": 0.09, "DD-PBE0": 0.08, "HISS": 0.05, "HSE06, relaxed": 0.09}, "a_lower_form_one_hop_away": {"hop": "from H₂ to one H on metal and a hydroxyl", "barrier_in_r²SCAN_eV": 0.62, "formation_energy_eV": {"r²SCAN": -0.11, "HSE06": -0.01, "DD-PBE0": -0.03, "HISS": -0.02, "HSE06, relaxed": -0.02}}, "to_add_for_a_free_energy_eV": {"for its H, against 0.05 bar of H₂": {"100 °C": 0.54, "250 °C": 0.73, "400 °C": 0.92}}}], "note_on_the_runs": "A run of rough relaxations has up to four, with the time of all and the steps of the longest.", "run_times": ["rough r²SCAN relaxations of a search, in our DFT code, 10 runs (150 to 152 atoms): 53 to 3,575 s each on 4 vCPUs (AMD EPYC, Intel Xeon).", "relaxations with a learned potential, and not DFT (152 atoms): 7 s on one shared H100.", "r²SCAN relaxation and single point, in our DFT code, 2 runs (150 to 152 atoms): 200 to 247 s each on 8 vCPUs (AMD EPYC, Intel Xeon).", "single points in HSE06, DD-PBE0, HISS, with the search for lower states, in our DFT code (152 atoms): 38 s on one H100.", "HSE06 relaxation and single point, in our DFT code (152 atoms): 30 s on one H100.", "r²SCAN force constants by finite differences, in our DFT code (152 atoms): 212 s on 8 vCPUs (AMD EPYC).", "the molecule H₂ in each method, in our DFT code (2 atoms): 46 s on one H200.", "rough r²SCAN relaxations of a search, in our DFT code (150 atoms): 29 s on 8 vCPUs (AMD EPYC).", "single points in HSE06, DD-PBE0, HISS, with the search for lower states, in our DFT code (150 atoms): 35 s on one H200.", "HSE06 relaxation and single point, in our DFT code (150 atoms): 19 s on one H200.", "single points in r²SCAN, HSE06, DD-PBE0, HISS, with the search for lower states, in our DFT code (150 atoms): 97 s on one H200.", "single points in HSE06, with the search for lower states, in our DFT code (150 atoms): 37 s on one H200."]}